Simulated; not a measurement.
{"property": "XPS core-level shifts at a defect", "host": "4H-SiC", "formula": "SiC", "space_group": "P6_3mc", "defect": "N on a site of C next to a vacancy of C", "symbol": "N_C–v_C(-1)", "charge": -1, "series": ["Core-level shifts of N in 4H-SiC", "Core-level shifts of the host's atoms around a guest on a site of C next to a vacancy of C in 4H-SiC"], "method": "Every value is calculated by DFT, and not measured, in the plane-wave PAW program VASP 6.6.1. The cell has 160 sites, on a lattice from r²SCAN in our DFT code, with one mean-value k-point, a cutoff of 410 eV and the PAW files C, N and Si_GW. The start is the lowest state of this charge in an earlier search of many sites, shapes and spins, in r²SCAN and HSE06. Its relaxation is in the meta-GGA r²SCAN, as a closed shell. That state's bonds, charges and core levels are used to choose at most three atoms, within 5.5 Å of the defect. On that structure, r²SCAN, the screened hybrid HSE06 and the GGA PBEsol give each one's binding energy as the difference of two total energies (ΔSCF), without and with a whole core hole. Its electron leaves the cell, the valence electrons relax, and the atoms and the other core electrons are held. The hole has no spin, and there is no spin–orbit coupling. Such an energy holds a constant of the PAW file, so only its shift is given, from a reference in the same supercell. Our own code aligns each cell with the perfect one by its far atoms' core levels, and takes out the potential of a charged defect's images, as Kumagai and Oba's point charges (Phys. Rev. B 89, 195205) in the crystal's calculated static permittivity. Bader charges are from critic2, with the smooth valence density summed in the whole density's basins, so they can differ from all-electron ones. The warm-ups start from neutral atoms' density, which in a charged cell draws a harmless warning from VASP's mixer (BRMIX).", "definitions": "A positive shift is to a higher binding energy. It's that between two peaks of one sample, with one Fermi level, in the limit of few defects. A defect that moves the Fermi level also moves all the peaks together, which isn't counted. A charged defect's own potential is counted, with no screening by free carriers or by a nearby defect of the other sign. The initial-state part is from the Kohn–Sham core level in the ground state, and the screening part is the rest, which is negative where the electrons screen the hole better than at the reference. The final state is the one that an SCF with a closed shell reached, and there are no satellites, widths or intensities. Few atoms lie beside a dilute defect, so a shift doesn't show that its peak could be seen. A small v is a vacancy.", "lab_check": "This method missed its lab check, whose mark was a mean miss of 25%. On 36 shifts of a host's atom with one or two known bonds changed, r²SCAN's mean miss was 0.63 eV, or 56% of the measured shifts' mean size (59% in HSE06 and 52% in PBEsol). Of the 34 that were measured at 0.3 eV or more, it gave 33 the right sign and 1 almost no shift, but it gave the smaller shift of Si–H in silicon the wrong sign. All are lines of O, C, Si, Ge or As, so no metal's line was checked, and none was measured at a lone defect in a bulk crystal. They are of the same bond at a surface, at an interface or in a film, where its strain, screening and charge differ. Our shift was too large in 13 of the 14 where our defect was charged (mostly O–H), and too small in 15 of the 22 where it was neutral. On 6 shifts between two forms of a guest, mostly in heavily doped or implanted samples, r²SCAN's mean miss was 2.55 eV (89%), with every sign right. Most of that miss is from two shifts in SiO₂ between forms of opposite charge, which it made about 2.5 times too large.", "known_error": "In our tests in r²SCAN, a cell about twice as large moved 35 shifts at 16 charged defects by a mean 0.02 eV (1.5% of their mean size) and at most 0.08, and 12 shifts at 6 neutral ones by a mean 0.04 eV (6%) and at most 0.15, at a deep defect in silicon. A cutoff of 600 eV with harder PAW files for the light elements moved 20 shifts by a mean 0.01 eV (0.7%). Like atoms' core levels in the perfect cells differ by up to 0.04 eV, and mostly by under 0.01, so a shift of under 0.1 eV means little. Searching 61 defects again, with three times the random moves, found a lower state at 7 of their 183 stable charges (4%).", "notes": ["In our tests on a few gas molecules, the frozen core of this PAW file for Si made Si 2p shifts about 10% larger than all-electron ΔSCF's in PySCF with bonds to F or Cl, and about 20% with bonds to O."], "lines": [{"line": "N 1s", "atom": "N1", "which": "the defect's own N", "neighbours_in_r²SCAN": "3 Si at 1.79 Å", "Bader_charge_in_r²SCAN_e": -2.26, "against": "the line of N_C(+1) in the same crystal", "shift_eV": {"r²SCAN": -2.15, "HSE06": -2.18, "PBEsol": -2.04}, "agreement_between_methods": "The three methods agree on the sign. They span 0.14 eV, or 7% of their mean size.", "parts_in_r²SCAN_eV": {"initial_state": -2.24, "screening": 0.09}, "alignment_and_images_included_in_r²SCAN_eV": -0.72, "reference_sites_in_r²SCAN": [{"neighbours": "4 Si at 1.91 to 1.92 Å", "Bader_charge_e": -2.29}]}, {"line": "Si 2p", "atom": "Si2", "which": "the Si whose bonds the defect changes most, or one of several such, which is on or near a site of its own, 1.1 Å from the nearest part of the defect", "neighbours_in_r²SCAN": "2 C at 2.15 to 2.16 Å, 3 Si at 2.32 to 2.42 Å and 1 N at 2.67 Å", "Bader_charge_in_r²SCAN_e": 1.44, "against": "the line of Si on the same kind of site in the perfect crystal", "shift_eV": {"r²SCAN": -1.4, "HSE06": -1.28, "PBEsol": -1.25}, "shift_from_the_mean_line_of_all_its_sites_eV": {"r²SCAN": -1.38, "HSE06": -1.26, "PBEsol": -1.23}, "agreement_between_methods": "The three methods agree on the sign. They span 0.15 eV, or 11% of their mean size.", "parts_in_r²SCAN_eV": {"initial_state": -0.81, "screening": -0.59}, "alignment_and_images_included_in_r²SCAN_eV": -0.38, "reference_sites_in_r²SCAN": [{"share": 0.5, "neighbours": "4 C at 1.88 to 1.89 Å", "Bader_charge_e": 2.74, "shift_from_the_mean_eV": -0.02}, {"is_this_atom's": true, "share": 0.5, "neighbours": "4 C at 1.89 to 1.90 Å", "Bader_charge_e": 2.73, "shift_from_the_mean_eV": 0.02}]}, {"line": "C 1s", "atom": "C17", "which": "of the C at and around the defect, the one with the largest initial-state shift, which is on or near a site of its own, 3.2 Å from the nearest part of the defect", "neighbours_in_r²SCAN": "4 Si at 1.84 to 1.89 Å", "Bader_charge_in_r²SCAN_e": -2.76, "against": "the line of C on the same kind of site in the perfect crystal", "shift_eV": {"r²SCAN": -0.66, "HSE06": -0.66, "PBEsol": -0.63}, "shift_from_the_mean_line_of_all_its_sites_eV": {"r²SCAN": -0.63, "HSE06": -0.64, "PBEsol": -0.6}, "agreement_between_methods": "The three methods agree on the sign. They span 0.03 eV, or 5% of their mean size.", "parts_in_r²SCAN_eV": {"initial_state": -0.63, "screening": -0.03}, "alignment_and_images_included_in_r²SCAN_eV": -0.36, "reference_sites_in_r²SCAN": [{"share": 0.5, "neighbours": "4 Si at 1.88 to 1.90 Å", "Bader_charge_e": -2.73, "shift_from_the_mean_eV": -0.03}, {"is_this_atom's": true, "share": 0.5, "neighbours": "4 Si at 1.89 Å", "Bader_charge_e": -2.73, "shift_from_the_mean_eV": 0.03}]}], "structure_in_r²SCAN": {"shape": "One N lies on a 4-fold site of C, with 3 Si at 1.79 Å. A 4-fold site of C is empty, 3.26 Å from the N. Of the host's other atoms, these have drawn together: Si–Si from 3.08 to 2.42 Å, Si–Si from 3.08 to 2.32 Å and Si–Si from 3.08 to 2.42 Å. The empty site of C is of kind 2 of 2, which has 4 Si at 1.89 Å in the perfect crystal. The site of C that holds N is of kind 1 of 2, which has 4 Si at 1.88 to 1.90 Å in the perfect crystal.", "largest_force_eV_per_Å": 0.02, "triplet_above_the_closed_shell_at_this_structure_and_k_point_eV": 1.22, "nearest_and_most_shifted_atoms": {"columns": "atom, x, y and z (Å from the defect's middle), Bader charge (e), and initial-state shift (eV; C 1s, N 1s and Si 2p) from its own site in the perfect crystal, or for one of the defect's own atoms from its reference", "rows": ["N1 -0.758 -0.436 1.375 -2.26 -2.24", "Si2 -0.140 -0.081 -1.194 +1.44 -0.81", "Si3 0.746 0.431 1.813 +2.80 -0.02", "Si4 -2.272 0.432 1.786 +2.81 +0.05", "Si5 -0.763 -2.183 1.787 +2.81 +0.05", "Si6 2.182 -0.558 -0.704 +1.74 -0.85", "Si7 0.609 2.168 -0.703 +1.74 -0.86", "Si8 0.655 0.377 -3.322 +1.71 -0.86", "C9 0.766 0.440 3.697 -2.74 -0.35", "C10 -2.316 0.443 3.674 -2.74 -0.29", "C11 -0.774 -2.228 3.675 -2.74 -0.29", "C12 -2.207 0.480 -1.411 -2.60 -0.49", "C13 -0.689 -2.154 -1.413 -2.60 -0.50", "C14 2.236 3.046 -1.357 -2.69 -0.11", "C15 3.758 0.411 -1.356 -2.69 -0.12", "C16 2.248 1.296 -3.868 -2.70 -0.13", "C17 2.333 -2.299 -1.384 -2.76 -0.63", "C18 -0.823 3.171 -1.384 -2.76 -0.62", "C19 0.769 -1.388 -3.977 -2.75 -0.59", "C20 -0.817 1.359 -3.977 -2.75 -0.59"]}, "references": {"N_C(+1)": "One N lies on a 4-fold site of C, with 4 Si at 1.91 to 1.92 Å. The site of C that holds N is of kind 1 of 2, which has 4 Si at 1.88 to 1.90 Å in the perfect crystal."}, "primitive_cell_Å": ["3.0779 0.0000 0.0000", "-1.5390 2.6655 0.0000", "0.0000 0.0000 10.0772"], "supercell_matrix": [[0, 4, 0], [2, -1, -1], [-5, -2, 0]], "nearest_image_Å": 12.3}, "run_times": ["r²SCAN relaxation in VASP, with core levels and a triplet's single point, 2 runs (159 to 160 atoms): 338 to 483 s each on 16 vCPUs (AMD EPYC).", "r²SCAN relaxation of the perfect cell in VASP, with core levels and Bader charges (160 atoms): 369 s on 16 vCPUs (AMD EPYC).", "r²SCAN single point in VASP, and its Bader charges in critic2, 3 runs (159 to 160 atoms): 228 to 254 s each on 16 vCPUs (AMD EPYC).", "r²SCAN single points without a core hole and with each, in VASP, from a semilocal warm-up, 4 runs (159 to 160 atoms): 234 to 752 s each on 16 vCPUs (AMD EPYC, Intel Xeon).", "HSE06 single point without a core hole, in VASP, from a semilocal warm-up, 3 runs (159 to 160 atoms): 619 to 729 s each on 16 vCPUs (AMD EPYC).", "HSE06 single point with a core hole, in VASP, from a semilocal warm-up, 8 runs (159 to 160 atoms): 397 to 756 s each on 16 vCPUs (AMD EPYC).", "PBEsol single points without a core hole and with each, in VASP, from a semilocal warm-up, 4 runs (159 to 160 atoms): 180 to 579 s each on 16 vCPUs (AMD EPYC).", "PBEsol single point without a core hole, in VASP, from a semilocal warm-up (160 atoms): 72 s on 16 vCPUs (AMD EPYC)."]}